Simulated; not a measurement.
{"title": "The residual resistivity of Sc2Al (space group P6_3/mmc) with Sc on sites of Al, 5.9 for each 100 of all its sites, which is 18% of its Al sites", "composition, at.%": {"Sc": 72.5, "Al": 27.5}, "the perfect crystal": "Sc2Al (space group P6_3/mmc), P6_3/mmc (194)", "series": ["The residual resistivity of Sc2Al (space group P6_3/mmc) with Sc on sites of Al", "The residual resistivity of Sc2Al (space group P6_3/mmc) with defects, about 6 for each 100 of all the crystal's sites", "The residual resistivity of aluminides with the other element on sites of Al, about 6 for each 100 of all the crystal's sites"], "method": "The Kubo–Greenwood formula, summed by our own script on the levels and velocities of plane-wave PAW DFT in VASP 6.6.1, in r²SCAN, PBEsol and LDA, all on structures that PBEsol relaxed at 400 eV on 2×2×2 k-points. Each method has one self-consistent run on each cell, on 8 other inequivalent k-points, at 400 eV, with a Gaussian smearing of 0.1 eV and the PBE PAW datasets Al and Sc_sv. The runs have no spin, and no moments were tried. The perfect crystal was run without spin, though r²SCAN gives it moments in some of our other runs. A periodic cell conducts perfectly by itself, so each one's conductivity, as a mean over directions, was summed with an added scattering rate η of 0.1 to 0.5 eV (a Lorentzian's half width), and fitted to 1/(ρ + aη) + cη. The result is the cells' mean ρ, and the extrapolation is our own. The atoms are at rest, so it leaves out phonons, as well as grain boundaries, surfaces, spin–orbit coupling and localisation beyond the cell.", "structures found by": "Three supercells of different shapes each had 136 Sc and 68 Al sites. In each, 12 random Al atoms were replaced by Sc. Each cell was shaken and relaxed on the learned potential PET-MAD, and PBEsol then relaxed its atoms and its cell. The disorder is frozen in, and wasn't annealed. We didn't calculate whether the crystal would hold so much, or would hold it in this form, so a real film may instead have other defects, clusters or a second phase.", "our tests": "We compared about 680 of our results with about 3 defects for each 100 sites, in PBEsol, with the dilute limit by another method and program, which they needn't match exactly. In hosts with ample carriers, about 530 defects with no spin gave a median of 0.99 times that limit, with four fifths between 0.78 and 1.22 times, and all between 0.3 and 2.5. Another 70 weak scatterers, whose limit is under 5 µΩ·cm, gave 0.8 to 2.3 times, and 34 that were run with spin 0.2 to 1.9. In semimetals and other hosts with few carriers, 46 gave 0.1 to 3.3 times. That leaves out the cases that we call unresolved and ten whose guests lay in another place, and no larger amount was compared. The functionals share these errors, so their spread is no bound on them.", "lab check": "This method narrowly passed its lab check on crystals. r²SCAN (or PBEsol, for three with moments) was off by a factor of 1.32 on average, where our limit for passing is 1.35, against the measured residual resistivities of 21 crystals with 2 to 26% of vacancies or solutes. It gave 0.6 to 1.3 times the measured value, but 3.5 times for one nitride whose perfect crystal is unstable. It put in the right order all ten pairs that differ only in amount, and whose measured values differ by over 20%. None had interstitials or exchanged atoms, and none was of NiAl, TiN, Ru, Mo, Rh or Ir.", "doubts": ["These cells have no spin, though r²SCAN gives their host or guest moments in some of our other runs. So r²SCAN's value may not be for its own lowest state.", "Some of these results are doubtful; see the notes after them."], "results": {"r²SCAN": {"the residual resistivity, in µΩ·cm": 168, "the same from each cell alone, µΩ·cm": [152, 181, 171], "the same from η of 0.2 to 0.6 eV, µΩ·cm": 171, "the same for the perfect crystal, which should give zero, µΩ·cm": 11.1, "states at the Fermi level, per eV and atom": 1.1, "the perfect crystal's states there": 1.2}, "PBEsol": {"the residual resistivity, in µΩ·cm": 166, "the same from each cell alone, µΩ·cm": [153, 178, 169], "the same from η of 0.2 to 0.6 eV, µΩ·cm": 170, "the same for the perfect crystal, which should give zero, µΩ·cm": 14.1, "states at the Fermi level, per eV and atom": 1.2, "the perfect crystal's states there": 1.3}, "LDA": {"the residual resistivity, in µΩ·cm": 166, "the same from each cell alone, µΩ·cm": [153, 178, 168], "the same from η of 0.2 to 0.6 eV, µΩ·cm": 170, "the same for the perfect crystal, which should give zero, µΩ·cm": 15.3, "states at the Fermi level, per eV and atom": 1.3, "the perfect crystal's states there": 1.4}}, "the methods' range, as % of their mean": 1, "the resistivity over the number of defects for each 100 of all the sites, µΩ·cm": {"r²SCAN": 29, "PBEsol": 28, "LDA": 28}, "the relaxed cells, in PBEsol": {"density, g/cm³": 3.14, "the perfect crystal's density, g/cm³": 3.13, "swelling over the perfect crystal with as many sites, % by volume (unsure by 0.5 points or more)": 2.4, "the largest principal strain of any cell against the perfect crystal, at equal volumes, % (unsure by up to 2 points)": 0.5, "rms move of the atoms from their sites, Å": 0.19, "shortest and typical distance from an atom of the first element to the nearest of the second, Å": {"Al–Al": [3.55, 4.04], "Al–Sc": [2.77, 2.82], "Sc–Sc": [2.77, 3.05]}}, "the first cell": {"vectors, Å": [[9.774, -0.012, -12.274], [7.328, 12.725, 6.148], [9.762, -8.459, 12.257]], "atoms, Å": [["Al", 19.58, -5.64, 1.92], ["Al", 12.18, 1.44, -7.95], ["Al", 9.8, -2.93, 10.46], ["Al", 7.28, 1.4, -1.67], ["Al", 4.84, 2.87, 1.7], ["Al", 7.31, 1.42, 4.52], ["Al", 12.25, -1.22, 2.0], ["Al", 12.3, -1.2, 7.94], ["Al", 14.67, -2.86, 10.71], ["Al", 12.23, -1.42, 13.87], ["Al", 14.65, 5.65, -7.68], ["Al", 9.78, 2.89, -4.29], ["Al", 12.13, 1.3, -2.14], ["Al", 9.81, 2.79, 1.73], ["Al", 9.79, 2.85, 7.77], ["Al", 7.35, 7.08, 1.53], ["Al", 9.73, 5.66, 4.65], ["Al", 17.1, 7.09, -4.63], ["Al", 19.58, 5.76, -1.42], ["Al", 17.08, -1.52, 1.7], ["Al", 19.62, -2.91, 4.3], ["Al", 17.17, -1.39, 7.79], ["Al", 14.62, 2.86, -4.48], ["Al", 17.09, 1.48, 4.59], ["Al", 14.57, 2.77, 7.96], ["Al", 17.13, 1.45, 10.71], ["Al", 14.64, 2.76, 13.86], ["Al", 7.32, 9.88, 4.61], ["Al", 12.17, 7.06, -4.55], ["Al", 14.66, 5.68, -1.54], ["Al", 12.18, 7.1, 1.49], ["Al", 14.63, 5.67, 4.51], ["Al", 12.23, 7.11, 7.58], ["Al", 14.64, 5.68, 10.69], ["Al", 24.51, 5.67, 4.44], ["Al", 9.77, 11.24, 1.53], ["Al", 12.17, 9.87, 4.69], ["Al", 2.43, -1.41, 1.53], ["Al", 4.83, -2.84, 4.72], ["Al", 19.6, 2.85, 1.39], ["Al", 22.02, 1.42, 4.67], ["Al", 19.56, 2.85, 7.63], ["Al", 12.21, 9.91, -1.48], ["Al", 17.09, 7.05, 1.54], ["Al", 19.54, 5.64, 4.63], ["Al", 17.08, 7.07, 7.67], ["Al", 19.53, 5.65, 10.81], ["Al", 12.19, -7.04, 10.54], ["Al", 14.67, 11.31, -4.59], ["Al", 17.09, 9.89, -1.53], ["Al", 7.29, -1.42, -4.64], ["Al", 9.76, -2.81, -1.62], ["Al", 7.31, -1.44, 1.46], ["Al", 9.69, -2.83, 4.52], ["Al", 14.68, -5.68, 1.56], ["Al", 17.11, -7.07, 4.48], ["Sc", 7.32, 12.51, 6.17], ["Sc", 9.76, 0.05, -9.22], ["Sc", 9.78, 2.8, -7.29], ["Sc", 2.43, 1.42, 1.29], ["Sc", 7.34, -4.21, 6.1], ["Sc", 17.13, -4.3, -3.03], ["Sc", 17.27, -1.45, -1.3], ["Sc", 9.95, -2.72, 7.5], ["Sc", 7.29, -1.48, 7.81], ["Sc", 21.95, 4.24, 12.27], ["Sc", 4.87, 0.01, -3.07], ["Sc", 4.87, 2.77, -1.25], ["Sc", 7.39, 1.41, -4.74], ["Sc", 14.62, -5.64, 7.74], ["Sc", 4.95, -0.17, 0.01], ["Sc", 4.81, 0.13, 3.03], ["Sc", 4.88, 2.82, 4.73], ["Sc", 7.26, 1.45, 1.46], ["Sc", 12.21, -4.43, -0.01], ["Sc", 12.12, -4.16, 3.09], ["Sc", 12.07, -1.33, 4.98], ["Sc", 14.53, -2.85, 1.39], ["Sc", 14.61, -2.78, 4.51], ["Sc", 12.24, -4.36, 6.13], ["Sc", 12.23, -4.2, 9.25], ["Sc", 12.21, -1.46, 10.86], ["Sc", 14.63, -2.73, 7.7], ["Sc", 12.37, -4.08, 12.33], ["Sc", 12.23, 4.21, -9.19], ["Sc", 21.96, -1.38, 4.64], ["Sc", 4.94, 5.67, 1.57], ["Sc", 9.72, -0.21, -6.15], ["Sc", 9.69, 0.02, -3.09], ["Sc", 9.8, 2.77, -1.32], ["Sc", 12.15, 1.48, -5.01], ["Sc", 9.46, -0.07, -0.03], ["Sc", 9.69, -0.01, 3.02], ["Sc", 9.82, 2.78, 4.74], ["Sc", 12.12, 1.42, 0.7], ["Sc", 12.36, 1.33, 3.72], ["Sc", 9.47, -0.05, 6.08], ["Sc", 9.81, -0.02, 9.17], ["Sc", 19.52, 2.99, -1.58], ["Sc", 12.18, 1.47, 6.98], ["Sc", 12.21, 1.44, 10.53], ["Sc", 7.36, 4.32, 0.0], ["Sc", 7.31, 4.19, 3.11], ["Sc", 7.31, 7.07, 4.57], ["Sc", 9.74, 5.66, 1.63], ["Sc", 7.36, 4.33, 6.14], ["Sc", 17.0, 4.25, -3.05], ["Sc", 17.09, 7.07, -1.55], ["Sc", 9.75, 5.69, 7.79], ["Sc", 16.95, -4.2, 0.03], ["Sc", 17.18, -4.27, 3.08], ["Sc", 17.26, -1.41, 4.74], ["Sc", 19.55, -2.86, 1.26], ["Sc", 16.91, -4.22, 6.12], ["Sc", 7.34, 4.2, -3.06], ["Sc", 17.06, -1.34, 10.77], ["Sc", 9.77, 5.62, -5.0], ["Sc", 9.75, 5.65, -1.71], ["Sc", 14.7, -0.08, -6.15], ["Sc", 14.62, 0.11, -3.04], ["Sc", 14.48, 2.84, -1.39], ["Sc", 7.3, 1.51, 7.54], ["Sc", 17.1, 1.43, -1.56], ["Sc", 14.82, 0.01, 0.11], ["Sc", 14.93, -0.06, 3.13], ["Sc", 14.59, 2.88, 5.04], ["Sc", 17.26, 1.36, 1.6], ["Sc", 14.62, 2.73, 1.8], ["Sc", 14.81, -0.08, 6.13], ["Sc", 14.68, 0.06, 9.22], ["Sc", 14.72, 2.86, 10.87], ["Sc", 17.08, 1.47, 7.63], ["Sc", 14.6, 0.0, 12.29], ["Sc", 14.67, 0.02, 15.36], ["Sc", 24.42, 2.85, 4.63], ["Sc", 17.08, 1.42, 13.77], ["Sc", 12.37, 4.37, -6.16], ["Sc", 12.22, 4.21, -3.09], ["Sc", 12.25, 7.12, -1.57], ["Sc", 14.66, 5.69, -4.61], ["Sc", 12.18, 4.48, 0.02], ["Sc", 12.22, 4.31, 3.07], ["Sc", 12.19, 7.1, 4.51], ["Sc", 14.64, 5.7, 1.5], ["Sc", 12.07, 4.52, 6.12], ["Sc", 12.26, 4.23, 9.15], ["Sc", 12.23, 7.12, 10.53], ["Sc", 14.67, 5.61, 7.55], ["Sc", 12.17, 4.23, 12.25], ["Sc", 22.07, 4.29, 3.07], ["Sc", 14.68, -5.72, -1.44], ["Sc", 14.68, 5.54, 13.71], ["Sc", 22.03, 7.12, 1.51], ["Sc", 9.8, 8.45, -0.01], ["Sc", 9.72, 8.53, 3.08], ["Sc", 9.77, 11.32, 4.62], ["Sc", 12.21, 9.88, 1.61], ["Sc", 9.78, 8.47, 6.14], ["Sc", 9.68, 8.52, 9.21], ["Sc", 12.21, -1.38, -7.72], ["Sc", 12.19, 9.9, 7.85], ["Sc", 19.66, 0.13, -0.03], ["Sc", 19.53, -0.14, 3.06], ["Sc", 19.58, 2.81, 4.41], ["Sc", 21.98, 1.4, 1.66], ["Sc", 19.59, 0.2, 6.14], ["Sc", 19.52, 0.05, 9.17], ["Sc", 19.55, 2.86, 10.69], ["Sc", 22.01, 1.43, 7.72], ["Sc", 17.12, 4.24, 0.04], ["Sc", 17.05, 4.31, 3.12], ["Sc", 17.07, 7.08, 4.66], ["Sc", 19.53, 5.63, 1.59], ["Sc", 17.31, 4.27, 6.13], ["Sc", 17.02, 4.22, 9.18], ["Sc", 9.77, -5.67, 4.53], ["Sc", 19.55, 5.68, 7.81], ["Sc", 17.16, 4.28, 12.28], ["Sc", 17.09, 4.24, 15.38], ["Sc", 9.81, -5.66, 11.25], ["Sc", 12.19, -7.18, 7.64], ["Sc", 9.76, -5.6, 7.87], ["Sc", 14.67, 8.49, -6.13], ["Sc", 14.67, 8.47, -3.07], ["Sc", 14.65, 11.29, -1.56], ["Sc", 17.09, 9.88, -4.56], ["Sc", 14.63, 8.49, -0.01], ["Sc", 14.7, 8.44, 3.08], ["Sc", 7.27, -1.46, -1.63], ["Sc", 17.03, 9.85, 1.54], ["Sc", 14.59, 8.55, 6.15], ["Sc", 14.76, 8.44, 9.13], ["Sc", 7.22, -1.43, 4.43], ["Sc", 9.84, -2.8, 1.42], ["Sc", 21.88, 4.19, 6.15], ["Sc", 22.06, 4.25, 9.17], ["Sc", 14.64, -5.7, 4.49], ["Sc", 17.15, -7.04, 1.35], ["Sc", 19.49, 8.51, 0.01], ["Sc", 19.47, 8.44, 3.11], ["Sc", 12.18, -1.39, -1.07], ["Sc", 14.6, -2.83, -4.63], ["Sc", 12.21, -1.37, -4.37], ["Sc", 14.69, -2.78, -1.67]]}, "notes_on_the_results": {"doubts": ["The perfect crystal should give zero, but gives 15 µΩ·cm in LDA, as the fit can take low transitions between a crystal's own bands for scattering. This value may be too high by about as much."]}, "run_times": ["relaxations with the learned potential PET-MAD, and not DFT, 4 runs (204 atoms): 25 to 53 s each on 4 vCPUs (AMD EPYC, Intel Xeon).", "PBEsol relaxation, in VASP, 7 runs (204 atoms): 1,093 to 11,495 s each on 32 vCPUs (AMD EPYC, Intel Xeon).", "r²SCAN single point with optical matrix elements, in VASP, 6 runs (204 atoms): 4,223 to 12,066 s each on 32 vCPUs (AMD EPYC, Intel Xeon).", "PBEsol single point with optical matrix elements, in VASP, 6 runs (204 atoms): 3,078 to 6,858 s each on 32 vCPUs (AMD EPYC, Intel Xeon).", "LDA single point with optical matrix elements, in VASP, 6 runs (204 atoms): 4,573 to 7,031 s each on 32 vCPUs (AMD EPYC)."]}